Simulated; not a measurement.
{"formula": "CaY2ZrN4", "space_group": "P2/m", "property": "relaxed structure and formation energy", "method": {"name": "r²SCAN", "program": "dft", "known_error": "On compounds other than oxides and halides in our tests, it missed measured formation enthalpies by 0.06 eV per atom and volumes by 1.6% on average. Its competing phases and elements may have used any of our builds. Put on one zero, their energies agreed within 0.13 meV per atom in nine of ten, but about one magnetic run in fifty ended in another state."}, "notes": ["A learned potential took the relaxation's first steps, and DFT finished it. No distortion of lower symmetry was looked for, except any that an order of spins or orbitals brings, so the crystal may be unstable against one.", "The hull is built from a list of measured and predicted phases of these elements, in the same method. Most of those were relaxed by a learned potential and then loosely by DFT, which in a few left the potential's cell as it was.", "In our tests the cohesive energies of 22 transition metals missed by 0.4 eV per atom on average, and a compound carries its elements' errors in proportion.", "A label such as Y1 counts that element's sites, in the structure's order.", "Our list of phases has no other structure of this formula, so none was compared."], "caution": "Some of these results are doubtful; see the notes after them.", "values": {"formation_energy_eV_per_atom": -1.783, "energy_above_hull_meV_per_atom": 80, "cohesive_energy_eV_per_atom": 6.18, "band_gap_eV": 0.0, "states_at_fermi_level_per_eV_per_atom": 0.011, "unenhanced_sommerfeld_coefficient_mJ_per_K2_per_mol_of_atoms": 0.03, "density_g_per_cm3": 5.46, "volume_Å3_per_atom": 13.89, "magnetic_order": "none", "dimensions_of_bonding": 3, "is_polar": false, "nearest_neighbours_Å": {"Zr–N": 2.28, "Y–N": 2.37, "Ca–N": 2.42}, "neighbours": {"Ca": "6 N (2 at 2.42 and 4 at 2.46 Å) [CaN₆ octahedron, angles 85 to 95°]", "Y1": "6 N (4 at 2.48 and 2 at 2.51 Å), 4 Ca at 3.38 Å, 6 Y (2 at 3.40 and 4 at 3.41 Å) and 2 Zr at 3.41 Å [YN₆ octahedron, angles 87 to 93°]", "Y2": "6 N at 2.37 Å, 4 Zr at 3.38 Å, 6 Y (2 at 3.40 and 4 at 3.41 Å) and 2 Ca at 3.41 Å [YN₆ octahedron, angles 86 to 94°]", "Zr": "6 N (2 at 2.28 and 4 at 2.35 Å), 6 Y (4 at 3.38 and 2 at 3.41 Å), 2 Zr at 3.40 Å and 4 Ca at 3.41 Å [ZrN₆ octahedron]", "N1": "2 Zr at 2.35 Å, 3 Y (1 at 2.37 and 2 at 2.48 Å) and 1 Ca at 2.42 Å", "N2": "1 Zr at 2.28 Å, 3 Y (2 at 2.37 and 1 at 2.51 Å) and 2 Ca at 2.46 Å"}, "shortest_distances_of_other_pairs_Å": {"Ca–Ca": 3.4}, "lowest_mixture_of_other_formulas": [{"formula": "YN", "space_group": "Fm-3m", "share_of_atoms": 0.5, "formation_energy_eV_per_atom": -1.959, "structure_is_from": "the Materials Project"}, {"formula": "CaZrN2", "space_group": "R-3m", "share_of_atoms": 0.5, "formation_energy_eV_per_atom": -1.767, "structure_is_from": "the Materials Project"}], "energy_above_that_mixture_meV_per_atom": 80}, "structure": {"cell": {"a": 5.851, "b": 3.401, "c": 5.904, "beta": 108.98}, "sites": [["Ca", "1a", 0, 0, 0], ["Y", "1e", 0.5, 0.5, 0], ["Y", "1g", 0.5, 0, 0.5], ["Zr", "1f", 0, 0.5, 0.5], ["N", "2m", 0.2393, 0, 0.734], ["N", "2n", 0.2465, 0.5, 0.2709]], "relaxed_in": "r²SCAN", "before_relaxation": {"source": "a calculated one from the Alexandria database", "space_group": "P2/m", "cell": {"a": 5.884, "b": 3.419, "c": 5.937, "beta": 109.02}, "sites": [["Ca", "1a", 0, 0, 0], ["Y", "1e", 0.5, 0.5, 0], ["Y", "1g", 0.5, 0, 0.5], ["Zr", "1f", 0, 0.5, 0.5], ["N", "2m", 0.2395, 0, 0.7345], ["N", "2n", 0.2468, 0.5, 0.2697]]}}, "notes_on_the_results": {"notes": ["The states at the Fermi level are averaged over about 0.1 eV. The mesh of k-points doesn't resolve so few, so they and the Sommerfeld coefficient are only rough.", "Through its 6 N, Ca shares edges with 2 Ca, 6 Y and 4 Zr, and corners with 6 Y. Through its 6 N, Y1 shares edges with 4 Ca, 6 Y and 2 Zr, and corners with 6 Zr. Through its 6 N, Y2 shares edges with 2 Ca, 6 Y and 4 Zr, and corners with 6 Ca. Through its 6 N, Zr shares edges with 4 Ca, 6 Y and 2 Zr, and corners with 6 Y.", "The formation energy is relative to fcc Ca, hcp Y (ferromagnetic in r²SCAN, unlike the real metal; the moments lower that metal by about 40 meV per Y atom), ω-Zr (lower in r²SCAN than its usual form) and N₂ molecules.", "No lower state came from starting with parallel spins.", "Any gap is under 0.05 eV, as the valence and conduction bands touch or nearly do.", "Its bands, in r²SCAN, touch or overlap only slightly, and that functional can close a real gap."]}, "run_times": {"relaxation_and_ground_state": ["The learned potential PET-MAD, first guess at the structure, which DFT may not use (8 atoms): 19 s on 4 vCPUs (Intel Xeon).", "r²SCAN single point, 4 runs (8 atoms): from 10 s (80 k-points, spin-polarised) to 16 s (288 k-points, spin-polarised, light settings) on 4 vCPUs (AMD EPYC), summing to 53 s.", "r²SCAN single point (8 atoms, 864 k-points): 8 s on 16 vCPUs (AMD EPYC).", "r²SCAN relaxation (8 atoms, 336 k-points, 5 steps): 11 s on 16 vCPUs (AMD EPYC).", "r²SCAN single point with band energies, 2 runs (8 atoms, 384 k-points): 9 s (bands at 515 k-points) and 18 s (bands at 1,770 k-points) on 16 vCPUs (AMD EPYC).", "r²SCAN single point with band energies, 2 runs (8 atoms, 384 k-points): 14 s (bands at 12 k-points) and 16 s (bands at 22 k-points) on 4 vCPUs (AMD EPYC).", "Together these used 19 vCPU-minutes."]}}